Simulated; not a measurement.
{"formula": "MgRh2Bi", "space_group": "Fm-3m", "property": "magnetic ground state among collinear orders", "method": {"name": "r²SCAN", "program": "dft", "known_error": "On metals with no moment on V to Ni or in an f shell in our tests, it told rightly whether a magnet has a net moment or is an antiferromagnet in 4 of 7, gave moments to 7 of 18 that have no magnetic order, and made weak magnets' moments several times too large. Its competing phases and elements may have used any of our builds. Put on one zero, their energies agreed within 0.13 meV per atom in nine of ten, but about one magnetic run in fifty ended in another state."}, "notes": ["The moments are spins alone, and a site's is that within a sphere whose radius is about 0.4 of its atom's shortest bond.", "The values with spin–orbit coupling rest on a further run, with no atom moved and the spins started along c. All the others leave it out.", "The polarisation is averaged over about 0.1 eV.", "The magnetic orders were compared without spin–orbit coupling, which is strong on Rh, and can change which is lowest."], "caution": "Some of these results are doubtful; see the notes after them.", "values": {"magnetic_order": "ferromagnetic", "kind_of_order_is_decided_in_this_method": true, "net_moment_μB_per_formula_unit": 0.87, "magnetisation_T": 0.15, "site_moments_μB": {"Rh": 0.43}, "spin_polarisation_at_fermi_level_percent": 32, "with_spin_orbit": {"sizes_of_spin_moments_μB": {"Rh": 0.42}, "net_spin_moment_μB_per_formula_unit": 0.85}, "without_it_on_the_same_k_points": {"sizes_of_spin_moments_μB": {"Rh": 0.43}, "net_spin_moment_μB_per_formula_unit": 0.86}, "list_of_orders": [{"order": "parallel spins", "energy_meV_per_magnetic_atom": 0}, {"order": "spins opposed in 1/6 of the Rh–Rh pairs at 3.24 Å (0.3 μB on Rh)", "energy_meV_per_magnetic_atom": 14.9}, {"order": "no moments", "energy_meV_per_magnetic_atom": 18.0}]}, "structure": {"cell": {"a": 6.468}, "sites": [["Mg", "4a", 0, 0, 0], ["Rh", "8c", 0.25, 0.25, 0.25], ["Bi", "4b", 0.5, 0.5, 0.5]], "relaxed_in": "r²SCAN", "starting_structure": "a calculated one from the Alexandria database"}, "ground_state": {"method": "r²SCAN", "program": "dft", "energy_above_hull_meV_per_atom": 103}, "notes_on_the_results": {"notes": ["By their coarse meshes of k-points, the list's energies can be several meV off.", "DFT often gives a metal weak moments that the real one lacks, so this one's may not be real.", "This is the lowest state found from eight collinear starts. The list's distances and energies, per Rh, are from rougher runs with fewer k-points, on the structure relaxed from parallel spins. With the two compared states relaxed and with the full k-points, the best other state, which has no moments, lies 19.1 meV per Rh higher. An order that turns over less often, as with two layers up and two down, or unevenly, as with one spin in four, lies closer to parallel spins, at +14.9 meV per Rh in the rougher runs, but isn't counted as the best other state."]}}